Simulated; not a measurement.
{"formula": "InSn5", "space_group": "Cmmm", "property": "plasma frequency and Fermi velocity", "method": {"name": "r²SCAN", "program": "The DFT code and BoltzTraP2 26.3.1", "known_error": "In our tests on 28 metals, its plasma frequencies missed the measured ones by 13% in the median and were mostly too high, most of all in the magnets Fe and FeSn, at 1.7 and 2.6 times the measured."}, "notes": ["BoltzTraP2 interpolated the bands from 11565 irreducible k-points. The sums over the Fermi surface are at 300 K, without spin–orbit coupling. The plasma frequency is Drude's, unscreened. All electrons are taken to have one mean free path λ, which isn't calculated. Correlations that make electrons heavier are left out.", "The remaining notes are on the crystal's structure and ground state.", "r²SCAN puts grey tin, the reference for Sn, about 0.1 eV per atom too far below white tin, the metal (against the real difference in Mehl et al., arXiv:2010.07168). So a metal's formation energy can be about 0.1 eV too high for each Sn atom, as our fit to measured intermetallics also finds, with a wide scatter. That changes its energy above the hull only where elemental Sn is a competing phase."], "caution": "The crystal's structure or ground state is in some doubt; see the notes after the results.", "values": {"plasma_frequency_eV": 9.43, "rms_fermi_velocity_1e5_m_per_s": 13.3, "resistivity_times_mean_free_path_1e-16_ohm_m2": 7.7, "lowest_plasma_frequency_eV": 9.39, "highest_plasma_frequency_eV": 9.51, "resistivity_times_mean_free_path_along_best_axis_1e-16_ohm_m2": 7.62, "resistivity_times_mean_free_path_along_worst_axis_1e-16_ohm_m2": 7.76}, "structure": {"cell": {"a": 4.212, "b": 15.694, "c": 4.917}, "sites": [["In", "2a", 0, 0, 0], ["Sn", "2c", 0.5, 0, 0.5], ["Sn", "4i", 0, 0.3316, 0], ["Sn", "4j", 0, 0.1647, 0.5]], "relaxed_in": "r²SCAN", "starting_structure": "a calculated one from the Alexandria database"}, "ground_state": {"method": "r²SCAN", "program": "dft", "energy_above_hull_meV_per_atom": 199, "magnetic_order": "none"}, "notes_on_the_results": {"notes": ["The plasma frequency is 9.51 eV along b, 9.40 along c and 9.39 along a, with a root mean square of 9.43. On their own k-mesh, these sums have 0.52 states per eV and atom at the Fermi level.", "The resistivity times λ is 7.62 × 10⁻¹⁶ Ω m² along c, 7.73 along a and 7.76 along b, with a harmonic mean of 7.70.", "The remaining notes are on the crystal's structure and ground state.", "Started from a learned potential's guess instead, DFT relaxes the crystal into another form, with space group Cmmm and 28.08 Å³ per atom, which is 7 meV per atom lower, and which the energy above the hull doesn't count."]}, "run_times": {"this_property": ["r²SCAN single point with band energies (6 atoms, 288 k-points, bands at 96 k-points): 16 s on 4 vCPUs (AMD EPYC).", "r²SCAN single point with band energies, 15 runs (6 atoms, 288 k-points): from 5 s (bands at 261 k-points) to 33 s (bands at 2,313 k-points) on 16 vCPUs, summing to 4.2 min.", "BoltzTraP2, band interpolation and Boltzmann transport, 4 runs (6 atoms): from 10 s (9 bands, 96 irreducible k-points) to 25 s (10 bands, 1,530 irreducible k-points) on 4 vCPUs (AMD EPYC), summing to 69 s.", "BoltzTraP2, band interpolation and Boltzmann transport, 2 runs (6 atoms, 10 bands): 69 s (4,170 irreducible k-points) and 9.7 min (11,565 irreducible k-points) on 32 vCPUs (AMD EPYC).", "Together these used 7.0 vCPU-hours."]}}